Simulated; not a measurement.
{"formula": "Rh2O3", "space_group": "Pbcn", "property": "large polarons", "method": {"name": "r²SCAN, by Fröhlich's model and Feynman's solution of it, from the band masses, the Born charges and the vibrations at Γ", "program": "dft", "known_error": "In our tests on six simple semiconductors and halides, the electrons' coupling lay within 20% of the value that follows from measurements in five (listed by Devreese, arXiv:cond-mat/0004497) and was half of it in CuCl (whose measured phonon we took from memory), and holes, edges of d or f bands and compounds of Pb, Bi or Po weren't tested."}, "notes": ["Masses are in electron masses, at the polar phonons' energy from each band edge, and α is the Fröhlich coupling. The model leaves out short-range forces, which can trap a carrier whatever its α.", "Here k is in the reciprocal vectors of the cell that is given.", "The remaining notes are on the crystal's structure and ground state.", "The measured crystal that matches it was made under high pressure, and may be only metastable at normal pressure."], "caution": "Some of these results are doubtful; see the notes after them.", "values": {"electron_frohlich_coupling": 0.161, "electron_polaron_binding_meV": 8.4, "electron_polaron_mass_m_e": 1.4, "hole_frohlich_coupling": 0.223, "hole_polaron_binding_meV": 11, "hole_polaron_mass_m_e": 3.0, "mean_longitudinal_polar_phonon_meV": 51}, "structure": {"cell": {"a": 7.265, "b": 5.183, "c": 5.389}, "sites": [["Rh", "8d", 0.1063, 0.2497, 0.0308], ["O", "4c", 0, 0.5511, 0.25], ["O", "8d", 0.1512, 0.1062, 0.3872]], "relaxed_in": "r²SCAN", "starting_structure": "a measured one from the Crystallography Open Database"}, "ground_state": {"method": "r²SCAN", "program": "dft", "energy_above_hull_meV_per_atom": 0, "magnetic_order": "none"}, "notes_on_the_results": {"notes": ["ε∞ is 14.79 and ε₀ is 16.9, and 1/ε∞ − 1/ε₀, as a mean over directions, is 0.00842. The longitudinal polar modes that screen most lie between 17 and 78 meV. One mean stands for them only roughly.", "Electrons, at a point near k = (0, 0.2, 0): the conductivity mass is 1.4, and α uses ⟨√m⟩² = 1.4. Summed over the polar modes, α is 0.16, and with a mean phonon of 52 meV the length √(ħ/2mω) is 7.3 Å. The polaron is bound by 8.4 meV, and its mass is 1.4. With the band's anisotropy, the coupling adds to the polaron's mass, to first order, as α = 0.19 would in a round band. At 0.24 Å⁻¹ from this edge the band is still within 0.04 eV of it, where even the heaviest fitted mass would put it 0.10 eV away. So the band is flatter along that way than the model takes it to be, or has another valley there, and these carriers' values are rough.", "Holes, at a point near k = (0, 0.14, 0): the conductivity mass is 2.9, and α uses ⟨√m⟩² = 2.5. Summed over the polar modes, α is 0.22, and with a mean phonon of 51 meV the length √(ħ/2mω) is 5.5 Å. The polaron is bound by 11.4 meV, and its mass is 3.0. So heavy a carrier, with so short a length, may really be a small polaron, which this model doesn't describe.", "Each band within 0.12 eV of an edge is calculated out to 0.4 Å⁻¹ from it, and interpolated smoothly between the calculated directions. The conductivity mass is from the carriers' mean squared speed in those bands, by Boltzmann's weights. Their kT is set to two fifths of the phonons' energy, so that a parabolic band's current would be carried at that energy.", "For the coupling and the range of masses, a band is taken as a parabola in each direction, which understates α and the polaron's mass where it flattens further out. Where it doesn't reach the phonons' energy, the parabola is fitted where it comes nearest to that, and is rough. In the coupling, a split-off band counts by its Boltzmann factor at 300 K, or is left out if it's over 0.04 eV away and flat in some direction. A polaron's mass is the conductivity mass times the factor that Feynman's whole solution gives for the ellipsoid that best fits its band.", "With so narrow a calculated gap, ε∞ and a light band's mass can be far off, and the polarons' values with them.", "The remaining notes are on the crystal's structure and ground state.", "In our tests on compounds of Rh, Ir, Pd, Pt or Au with oxygen or a halogen, so narrow a gap in r²SCAN was typically 45 to 65% narrower than HSE06's, which may itself be too wide."]}, "run_times": {"this_property": ["r²SCAN DFPT Γ-point phonons, permittivity and Born charges with their ground state (20 atoms, 120 k-points, further k-points of its own for the field's response): 73 s on 16 vCPUs (AMD EPYC).", "r²SCAN single point with band energies, 2 runs (20 atoms, 120 k-points, bands at 98 k-points): 11 to 14 s each on 16 vCPUs (AMD EPYC).", "r²SCAN single point with band energies, 3 runs (20 atoms, 120 k-points): from 13 s (bands at 10 k-points) to 15 s (bands at 15 k-points) on 4 vCPUs (AMD EPYC), summing to 43 s.", "Together these used 29 vCPU-minutes."]}}